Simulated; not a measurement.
{"title": "Selective deposition: binding and first reactions of HfCl₄ [hafnium tetrachloride] on amorphous SiO₂ with 4.1 F per nm²", "notation": "A star marks what is bound to the surface.", "series": [{"series": "Selective deposition: HfCl₄ [hafnium tetrachloride] on each surface", "what_changes": "the surface"}, {"series": "Selective deposition: each precursor on amorphous SiO₂ with 4.1 F per nm²", "what_changes": "the precursor"}], "method": {"slab": "The slab was cut from a glass that the learned potential PET-MAD-S 1.6 quenched from the melt, and that r²SCAN+rVV10 relaxed to zero stress. Its lower part is held, and the cut bonds there are capped with H or OH. That potential chose which silanols to condense, and annealed the top, and r²SCAN+rVV10 then chose among several forms. F took the place of every silanol's OH, and one Si bears two. For this record DFT relaxed all but the 34 held atoms of the slab's 95 (Si₂₉H₆O₅₄F₆), in a periodic cell of 12.05 by 12.04 Å at 91° (1.45 nm²) that is 27.5 Å high.", "dft": "Plane-wave PAW DFT, with a cutoff of 570 eV (around which the plane waves fade out), the Γ point alone, Gaussian smearing of 0.01 eV and a dipole correction. Each gas is one molecule in a box, at the same cutoff. Structures were converged on r²SCAN+rVV10's own forces, to 0.03 eV/Å unless a doubt says otherwise, by our optimiser, in which a learned potential only chooses the next point. Each energy is then a single point with a search for lower electronic states, magnetic ones included. The values in HSE06-D3(BJ), optB88-vdW, rev-vdW-DF2 and ωB97M-V are such single points on r²SCAN+rVV10's structures, and not those methods' own minima or saddles.", "search_for_poses": "Poses of the whole molecule were proposed by the learned potential PET-MAD-S 1.6.0 and another learned potential, from 208 starts and by brief heating. DFT relaxed 6 of the lowest. The bound state is the lowest that stayed whole, of those and of the reactions' own starts, and a lower one may exist.", "search_for_reactions": "The sorts of reaction were chosen by rule, from the molecule's groups and the face's sites. Each was searched with the potential PET-MAD (PET-MAD-S 1.6, learned from r²SCAN without spin), with D3(BJ) added, from many docked starts at a few sites of each kind and from the lowest poses, by climbing from half-made bonds and by driving them. A second search with a learned potential proposed further paths. DFT followed the likeliest paths of the likeliest sorts, going by their tops and by how firmly their products are held. A product is its own path's, and a lower one may lie at another site. A saddle has a negative curvature in DFT, and was followed down on both sides. No barrier was searched for between the gas, the bound state and a path's own start. A lower path, or another reaction altogether, may exist.", "warnings": "The optimiser's points go through the program's interface for dynamics, which can warn of a trajectory's energy whenever the search jumps to an unrelated structure. A real change of electronic state at a given structure shows against its single point, and is then listed as a doubt.", "states": "All of these are r²SCAN+rVV10's, unless a key names another method. An atom's number is its place in the cell, and a bonded neighbour is any atom within about 1.3 times the sum of the covalent radii, which at a saddle can be a mere contact. Energies count from the surface before the step, with any arriving gas far away. An imaginary wavenumber is from DFT's curvature along a direction that the optimiser's model gave, so its size is a lower limit. A slab's gap and edges are those of the whole thin slab at its k-points, surface states and underside included, so they aren't the material's own. Where a molecule has no bound empty level, its LUMO is a state of its box. The dipole is the whole cell's, and is positive where its positive end is on top. Positions are those of the molecule and the atoms that hold it, with the vacuum along +z."}, "known_errors": ["This method's transition states missed our check against measurements: r²SCAN+rVV10 put 18 of 19, mostly of small molecules on silicon and metals, lower against the gas than experiments do, and was off by 0.38 eV on average (76% of their mean size, or 3.7 decades in a rate at 250 °C), and rev-vdW-DF2 by 0.30 eV (59%). A second check judged r²SCAN+rVV10's mean errors by pass marks that we fixed beforehand. Its measurements are mostly of small molecules, and its desorptions mostly of weakly bound ones, near 200 K. The 55 free-energy barriers to desorption from metals were 22% off, mostly too high, which passes, but is no better than guessing one value for all (rev-vdW-DF2 was 30% off, mostly too low, and misses). Without Au and Ag r²SCAN+rVV10's error is 32%, which would miss. The 31 on bare oxides and graphite were 18% off, which passes (rev-vdW-DF2 was 29% off, and misses). The 20 prefactors of desorption were 1.5 decades off, mostly too high, which only just passes, but is no better than guessing one value for all. The 16 free-energy barriers to a first reaction on metals were 26% off, mostly too low, which misses (rev-vdW-DF2 was 26% off, mostly too low, and misses). The 14 free-energy barriers to a layer's decomposition on metals were 51% off, mostly too high, which misses, and is no better than guessing one value for all (rev-vdW-DF2 was 50% off, and misses). The worst was four times too high, in a perfect layer that left its fragments no free site, and 3 more layers gave no value. The 10 chances that a precursor reacts at a collision were 4.2 decades off, too high in 8, which misses, and is no better than guessing one value for all (rev-vdW-DF2 was 4.0 decades off, too high in 8, and misses). About half of those references are our estimates from the dose that saturates a face, whereas the calculation is for its best site. The 12 chances that H₂ or CH₄ reacts at a collision with a metal were 1.6 decades off, too high in 12, which passes (rev-vdW-DF2 was 1.0 decades off, too high in 10, and passes). The 43 full layers' densities were 27% off, which misses. On metals the outcome was right for 42 of 43 molecules that react on heating, and 18 of 27 that leave whole, which misses. Another 5 of its slowest cases hadn't ended. No rate was checked for a precursor of Mo, Ru or Hf, on a native oxide, or for any precursor on a layer.", "In r²SCAN+rVV10, 39 bound states moved by 0.02 eV on average (1% of the binding), and by 0.2 eV at most. The tops of 34 fastest reactions moved by 0.11 eV (11% of the barrier): four were lower by 0.1 to 0.5 eV, and three were higher, the worst by 0.8 and 1.2 eV. Once a slower reaction's top fell by 0.5 eV, which made it the fastest. Both searches share their potentials and their rules for sites, so they can miss the same path.", "Outside the rates, energies are electronic ones, extrapolated to no smearing, with no zero-point, thermal or entropy terms and no spin–orbit coupling. They hold for this slab and coverage, and the slab's size wasn't varied for this case.", "The face is one ideal slab, without steps, defects or impurities other than any that its description names, and it carries one such molecule in each cell.", "These are calculated steps on ideal slabs, and no forecast of whether or where a film grows, even where the methods agree. A rule that we built on such steps called 22 of 50 published cases of selective deposition rightly (44%), where always saying “no selectivity” gets 25.", "The fluorinated SiO₂ slab isn't in its lowest form. The values here count from the slab as it was prepared, unless they say otherwise."], "binding": {"value": {"quantity": "adsorption energy, which is negative where it binds. With its sign turned it's the barrier to desorption, if none lies in the way of adsorption", "eV": {"r²SCAN+rVV10": -0.62, "HSE06-D3(BJ)": -0.74, "optB88-vdW": -0.72, "rev-vdW-DF2": -0.45, "ωB97M-V": -0.67}, "agreement": "The slab's 5 methods with dispersion agree on the sign, and span 0.29 eV, or 47% of r²SCAN+rVV10's value."}, "relaxed_poses_above_the_lowest_in_r²SCAN+rVV10_eV": "0.00, 0.08, 0.08, 0.08, 0.09, 0.18. These are the relaxations' own energies, before any search for a lower magnetic state.", "held_by": "1 bond between its Hf and the face's F", "shortest_distances_Å": {"its Hf to the face's F": 2.68}, "states": {"the surface alone": {"bonded_neighbours_Å": {"F92": "Si72 1.56"}, "bader_charges_e": {"F92": -0.85}, "gap_eV": {"r²SCAN+rVV10": 6.5, "HSE06-D3(BJ)": 7.66}, "band_edges_from_the_vacuum_eV": {"r²SCAN+rVV10": {"highest_filled": -8.84, "lowest_empty": -2.34}, "HSE06-D3(BJ)": {"highest_filled": -9.82, "lowest_empty": -2.16}}, "dipole_e_Å": -0.89}, "the free molecule": {"bonded_neighbours_Å": {"Hf96": "Cl100 2.30, Cl99 2.30, Cl97 2.30, Cl98 2.30", "Cl99": "Hf96 2.30"}, "bader_charges_e": {"Hf96": 2.39, "Cl99": -0.6}, "homo_lumo_gap_eV": {"r²SCAN+rVV10": 5.88, "HSE06-D3(BJ)": 6.82}}, "the bound molecule": {"bonded_neighbours_Å": {"F92": "Si72 1.58, Hf96 2.68", "Hf96": "Cl100 2.30, Cl98 2.30, Cl99 2.31, Cl97 2.32, F92 2.68", "Cl99": "Hf96 2.31"}, "bader_charges_e": {"F92": -0.88, "Hf96": 2.42, "Cl99": -0.6, "sum over the atoms from the gas": 0.04}, "gap_eV": {"r²SCAN+rVV10": 5.62, "HSE06-D3(BJ)": 6.59}, "dipole_e_Å": -0.95}}, "vibrations": {"method": "r²SCAN+rVV10, harmonic, with imaginary wavenumbers written as negative", "moving_atoms": "Cl4FHf", "zero_point_energy_less_the_reactants_eV": 0.01, "wavenumbers_per_cm": [697, 395, 389, 385, 373, 240, 230, 127, 122, 113, 105, 99, 67, 52, 33, 29, 24, 19]}, "positions_Å": "Si72 8.57 5.64 14.48; F92 7.41 5.64 15.55; Hf96 4.85 5.86 16.34; Cl97 4.65 4.66 14.36; Cl98 5.81 4.79 18.14; Cl99 5.58 8.03 16.04; Cl100 2.67 6.14 17.00"}, "reactions": [{"sort": "a swap of its Cl for the face's F", "equation": "F* + HfCl₄ → Cl* + HfFCl₃", "reacting_bonds": {"where_the_path's_search_began": "in place of a F atom bonded to one Si", "bonds_to_form": ["Hf96–F92", "Cl98–Si72"], "bonds_to_break": ["F92–Si72"], "bonds_free_to_break_or_stay": ["Hf96–Cl98"]}, "outcome": "One saddle was found on the path.", "doubts": ["Some of these results are doubtful; see the notes after them."], "values": [{"quantity": "barrier, from the bound molecule to the highest saddle", "eV": {"r²SCAN+rVV10": 0.93, "HSE06-D3(BJ)": 1.0, "optB88-vdW": 0.95, "rev-vdW-DF2": 0.91, "ωB97M-V": 0.92}, "agreement": "The slab's 5 methods with dispersion span 0.09 eV, or 10% of r²SCAN+rVV10's value."}, {"quantity": "energy of the highest saddle, from the reactants apart", "eV": {"r²SCAN+rVV10": 0.31, "HSE06-D3(BJ)": 0.25, "optB88-vdW": 0.24, "rev-vdW-DF2": 0.47, "ωB97M-V": 0.26}, "agreement": "The slab's 5 methods with dispersion agree on the sign, and span 0.23 eV, or 74% of r²SCAN+rVV10's value."}, {"quantity": "reaction energy with all the products on the surface, from the reactants apart", "eV": {"r²SCAN+rVV10": -0.04, "HSE06-D3(BJ)": -0.18, "optB88-vdW": -0.19, "rev-vdW-DF2": 0.03, "ωB97M-V": -0.09}, "agreement": "The slab's 5 methods with dispersion lie on both sides of zero, and span 0.22 eV, about a value near zero."}, {"quantity": "reaction energy with the by-product in the gas, from the reactants apart", "eV": {"r²SCAN+rVV10": 0.36, "HSE06-D3(BJ)": 0.31, "optB88-vdW": 0.28, "rev-vdW-DF2": 0.28, "ωB97M-V": 0.32}, "agreement": "The slab's 5 methods with dispersion agree on the sign, and span 0.08 eV, or 22% of r²SCAN+rVV10's value."}, {"quantity": "desorption energy of the by-product, which includes the surface's relaxation afterwards, with no barrier searched for", "eV": {"r²SCAN+rVV10": 0.39, "HSE06-D3(BJ)": 0.49, "optB88-vdW": 0.47, "rev-vdW-DF2": 0.25, "ωB97M-V": 0.41}, "agreement": "The slab's 5 methods with dispersion agree on the sign, and span 0.24 eV, or 62% of r²SCAN+rVV10's value."}], "states": [{"state": "the path's start", "is": "a minimum", "energy_eV": -0.38, "lengths_Å": {"Hf96–F92": 2.49, "Cl98–Si72": 3.72, "F92–Si72": 1.59, "Hf96–Cl98": 2.36}, "bonded_neighbours_Å": {"Si72": "F93 1.57, F92 1.59, O60 1.59, O70 1.60", "F92": "Si72 1.59, Hf96 2.49", "Hf96": "Cl97 2.30, Cl100 2.30, Cl98 2.36, Cl99 2.38, F94 2.49, F92 2.49", "Cl98": "Hf96 2.36"}, "bader_charges_e": {"Si72": 3.38, "F92": -0.88, "Hf96": 2.47, "Cl98": -0.63, "sum over the atoms from the gas": 0.01}, "gap_eV": {"r²SCAN+rVV10": 5.3, "HSE06-D3(BJ)": 6.18}, "dipole_e_Å": -1.36, "other_bonds_since_the_reactants": "F94–Hf96 formed"}, {"state": "the saddle", "is": "a saddle", "energy_eV": 0.31, "lengths_Å": {"Hf96–F92": 2.03, "Cl98–Si72": 2.16, "F92–Si72": 1.94, "Hf96–Cl98": 2.7}, "angles_deg": {"Si72–F92–Hf96": 124, "Cl98–Hf96–F92": 64, "F92–Si72–Cl98": 78, "Hf96–Cl98–Si72": 91}, "imaginary_wavenumber_per_cm": 17, "bonded_neighbours_Å": {"Si72": "F93 1.59, F92 1.94, O60 1.61, O70 1.65, Cl98 2.16", "F92": "Si72 1.94, Hf96 2.03", "Hf96": "F92 2.03, F94 2.55, Cl100 2.30, Cl97 2.31, Cl99 2.32, Cl98 2.70", "Cl98": "Si72 2.16, Hf96 2.70"}, "bader_charges_e": {"Si72": 3.31, "F92": -0.8, "Hf96": 2.52, "Cl98": -0.72}, "gap_eV": {"r²SCAN+rVV10": 5.3, "HSE06-D3(BJ)": 6.28}, "dipole_e_Å": -0.85, "other_bonds_since_the_reactants": "F94–Hf96 formed"}, {"state": "the path's end", "is": "a minimum", "energy_eV": -0.04, "lengths_Å": {"Hf96–F92": 1.89, "Cl98–Si72": 2.02, "F92–Si72": 3.23, "Hf96–Cl98": 3.55}, "bonded_neighbours_Å": {"Si72": "F93 1.57, O70 1.61, O60 1.61, Cl98 2.02", "F92": "Hf96 1.89", "Hf96": "F92 1.89, F94 2.72, Cl99 2.31, Cl100 2.31, Cl97 2.32", "Cl98": "Si72 2.02"}, "bader_charges_e": {"Si72": 3.3, "F92": -0.7, "Hf96": 2.52, "Cl98": -0.77}, "gap_eV": {"r²SCAN+rVV10": 5.73, "HSE06-D3(BJ)": 6.71}, "dipole_e_Å": -1.02, "other_bonds_since_the_reactants": "F94–Hf96 formed"}, {"state": "the surface after the step", "is": "a minimum", "lengths_Å": {"Cl98–Si72": 2.0}, "bonded_neighbours_Å": {"Si72": "F93 1.58, O60 1.61, O70 1.62, Cl98 2.00", "Cl98": "Si72 2.00"}, "bader_charges_e": {"Si72": 3.3, "Cl98": -0.76}, "gap_eV": {"r²SCAN+rVV10": 6.5, "HSE06-D3(BJ)": 7.66}, "band_edges_from_the_vacuum_eV": {"r²SCAN+rVV10": {"highest_filled": -8.78, "lowest_empty": -2.28}, "HSE06-D3(BJ)": {"highest_filled": -9.75, "lowest_empty": -2.09}}, "dipole_e_Å": -0.83}, {"state": "the leaving gas", "is": "a molecule of HfCl₃F", "lengths_Å": {"Hf96–F92": 1.87}, "bonded_neighbours_Å": {"F92": "Hf96 1.87", "Hf96": "F92 1.87, Cl99 2.31, Cl97 2.31, Cl100 2.31"}, "bader_charges_e": {"F92": -0.67, "Hf96": 2.5}, "homo_lumo_gap_eV": {"r²SCAN+rVV10": 6.11, "HSE06-D3(BJ)": 7.06}}], "positions_Å": {"the saddle": "O60 8.02 6.01 13.08; O70 9.68 6.67 14.86; Si72 8.35 5.73 14.64; F92 6.56 5.01 14.61; F93 8.94 4.26 14.82; F94 7.08 2.88 16.03; Hf96 5.40 4.79 16.27; Cl97 5.59 4.21 18.50; Cl98 7.58 6.37 16.55; Cl99 3.97 3.24 15.31; Cl100 4.08 6.67 16.23", "the surface after the step": "O60 7.99 5.93 13.03; O70 9.69 6.76 14.91; Si72 8.48 5.76 14.55; F93 9.07 4.30 14.69; Cl98 6.95 6.05 15.81"}, "notes_on_the_results": {"doubts": ["Its top has no imaginary vibration among the atoms that were moved, so it's very flat, or needs more of the face to move."]}}, {"sort": "scission of its Hf–Cl bond", "equation": "HfCl₄ → HfCl₃* + Cl*, opening one of the face's Si–O bonds", "reacting_bonds": {"where_the_path's_search_began": "with the molecule's Hf brought to an O atom bonded to two Si, and its Cl to a Si atom bonded to four O, across the bond between those", "bonds_to_form": ["Hf96–O80", "Cl98–Si75"], "bonds_to_break": ["Hf96–Cl98", "O80–Si75"]}, "outcome": "One saddle was found on the path.", "values": [{"quantity": "barrier, from the bound molecule to the highest saddle", "eV": {"r²SCAN+rVV10": 1.14, "HSE06-D3(BJ)": 1.22, "optB88-vdW": 1.18, "rev-vdW-DF2": 1.09, "ωB97M-V": 1.14}, "agreement": "The slab's 5 methods with dispersion span 0.13 eV, or 11% of r²SCAN+rVV10's value."}, {"quantity": "energy of the highest saddle, from the reactants apart", "eV": {"r²SCAN+rVV10": 0.52, "HSE06-D3(BJ)": 0.47, "optB88-vdW": 0.47, "rev-vdW-DF2": 0.64, "ωB97M-V": 0.47}, "agreement": "The slab's 5 methods with dispersion agree on the sign, and span 0.17 eV, or 33% of r²SCAN+rVV10's value."}, {"quantity": "reaction energy with all the products on the surface, from the reactants apart", "eV": {"r²SCAN+rVV10": -0.57, "HSE06-D3(BJ)": -0.78, "optB88-vdW": -0.73, "rev-vdW-DF2": -0.48, "ωB97M-V": -0.64}, "agreement": "The slab's 5 methods with dispersion agree on the sign, and span 0.30 eV, or 53% of r²SCAN+rVV10's value."}], "states": [{"state": "the saddle", "is": "a saddle", "energy_eV": 0.52, "lengths_Å": {"Hf96–O80": 1.98, "Cl98–Si75": 2.11, "Hf96–Cl98": 2.73, "O80–Si75": 2.6}, "angles_deg": {"Cl98–Hf96–O80": 68, "Si75–O80–Hf96": 111, "Hf96–Cl98–Si75": 103, "O80–Si75–Cl98": 70}, "imaginary_wavenumber_per_cm": 33, "bonded_neighbours_Å": {"Si75": "O73 1.59, O64 1.63, O89 1.64, Cl98 2.11", "O80": "Si79 1.60, Hf96 1.98", "Hf96": "O80 1.98, Cl100 2.31, Cl99 2.32, Cl97 2.32, Cl98 2.73", "Cl98": "Si75 2.11, Hf96 2.73"}, "bader_charges_e": {"Si75": 3.28, "O80": -1.51, "Hf96": 2.49, "Cl98": -0.74, "sum over the atoms from the gas": -0.08}, "gap_eV": {"r²SCAN+rVV10": 5.5, "HSE06-D3(BJ)": 6.46}, "dipole_e_Å": -1.09}, {"state": "the path's end", "is": "a minimum", "energy_eV": -0.57, "lengths_Å": {"Hf96–O80": 1.92, "Cl98–Si75": 2.02, "Hf96–Cl98": 4.16, "O80–Si75": 3.88}, "bonded_neighbours_Å": {"Si75": "O73 1.61, O64 1.62, O89 1.63, Cl98 2.02", "O80": "Si79 1.61, Hf96 1.92", "Hf96": "O80 1.92, Cl100 2.30, Cl97 2.31, Cl99 2.31", "Cl98": "Si75 2.02"}, "bader_charges_e": {"Si75": 3.3, "O80": -1.49, "Hf96": 2.49, "Cl98": -0.78, "sum over the atoms from the gas": -0.09}, "gap_eV": {"r²SCAN+rVV10": 5.97, "HSE06-D3(BJ)": 6.92}, "dipole_e_Å": -0.88}]}], "rates": {"about": "Rates are by transition-state theory, from each named method's energies on r²SCAN+rVV10's structures, with a value for each temperature. The spread is the range of the methods' logarithms. rev-vdW-DF2 and optB88-vdW are close kin, so their agreement shows little. Gases are ideal, with their translation, rigid rotation, symmetry number and spin. Calculated vibrations are r²SCAN+rVV10's harmonic ones, of the whole molecule and of the surface's light atoms that it engages. A small imaginary one counts as real, and any under 50 cm⁻¹ is raised to that. Estimated vibrations come from a rule of ours, which turns a gas's rigid motions into soft vibrations and is fitted to calculated ones, so their prefactors are only typical ones. On 919 calculated states, most of them outside that fit, it misses the free energy's thermal part by 12% on average (about 13-fold in a rate at 280 °C), and by far more with bulky ligands, so it's shifted to match a like calculated state where there is one. Every site is taken to cover 0.2 nm², to match the calculated one, to ignore its neighbours and to trap each molecule that strikes it while it's empty. Desorption follows from that by detailed balance. “At once” marks a constant over kT/h, about 10¹³ s⁻¹, where this theory fails and no spread is given. A reaction's rate is how fast an unreacted site is converted for good, if that were its only reaction. A product can fall back until its by-product leaves, or until a further step uses it up, which is assumed to take a second. Only the time that a site spends unreacted is counted, so a rate can exceed that step's. The rate includes the wait for a molecule, so it can't exceed the collisions, and methods that all reach that limit may still differ on the barrier. Tunnelling, other conformers and a weakly bound molecule's free gliding are left out, so the spread isn't the whole error. These are single steps on an ideal face, and not rates of growth.", "celsius": [150, 250, 350, 450], "gas_pressure_Pa": 10, "log10_collisions_with_a_site_per_second": [4.2, 4.1, 4.1, 4.0], "the_whole_molecule": {"vibrations": "calculated", "entropy_of_adsorption_J_per_mol_K_at_250_C_and_1_bar": -163, "desorption": {"log10_prefactor_per_second_at_250_C": 16.4, "arrhenius_activation_energy_eV_at_250_C": {"r²SCAN+rVV10": 0.51, "optB88-vdW": 0.6, "HSE06-D3(BJ)": 0.63, "ωB97M-V": 0.55}, "log10_rate_constant_per_second": {"r²SCAN+rVV10": [10.3, 11.5, 12.3, 12.8], "rev-vdW-DF2": [12.4, "at once", "at once", "at once"], "optB88-vdW": [9.2, 10.6, 11.5, 12.1], "HSE06-D3(BJ)": [8.8, 10.3, 11.3, 11.9], "ωB97M-V": [9.8, 11.1, 11.9, 12.5], "spread": [3.6, null, null, null]}}, "log10_share_of_sites_taken_if_it_did_not_react": {"r²SCAN+rVV10": [-6.2, -7.4, -8.2, -8.8], "rev-vdW-DF2": [-8.2, -9.1, -9.6, -10.0], "optB88-vdW": [-5.0, -6.5, -7.4, -8.1], "HSE06-D3(BJ)": [-4.7, -6.2, -7.2, -7.9], "ωB97M-V": [-5.6, -7.0, -7.8, -8.5], "spread": [3.5, 2.9, 2.4, 2.1]}}, "reactions": [{"equation": "F* + HfCl₄ → Cl* + HfFCl₃", "vibrations": "calculated and estimated", "over_its_transition_state_from_the_bound_molecule": {"log10_prefactor_per_second_at_250_C": 12.2, "arrhenius_activation_energy_eV_at_250_C": {"r²SCAN+rVV10": 0.97, "rev-vdW-DF2": 0.96, "optB88-vdW": 1.0, "HSE06-D3(BJ)": 1.05, "ωB97M-V": 0.97}, "log10_rate_constant_per_second": {"r²SCAN+rVV10": [0.6, 2.9, 4.4, 5.5], "rev-vdW-DF2": [0.8, 3.0, 4.5, 5.6], "optB88-vdW": [0.3, 2.6, 4.1, 5.3], "HSE06-D3(BJ)": [-0.2, 2.2, 3.8, 5.0], "ωB97M-V": [0.7, 2.9, 4.4, 5.5], "spread": [1.0, 0.8, 0.7, 0.6]}}, "log10_reverse_rate_constant_per_second": {"r²SCAN+rVV10": [7.3, 8.2, 8.8, 9.3], "rev-vdW-DF2": [6.2, 7.3, 8.1, 8.7], "optB88-vdW": [6.4, 7.5, 8.2, 8.8], "HSE06-D3(BJ)": [6.2, 7.3, 8.1, 8.7], "ωB97M-V": [7.2, 8.2, 8.8, 9.3], "spread": [1.1, 0.9, 0.7, 0.6]}, "desorption_of_its_by_product": {"log10_rate_constant_per_second": {"r²SCAN+rVV10": ["at once", "at once", "at once", "at once"], "rev-vdW-DF2": ["at once", "at once", "at once", "at once"], "optB88-vdW": [12.7, "at once", "at once", "at once"], "HSE06-D3(BJ)": [12.4, "at once", "at once", "at once"], "ωB97M-V": ["at once", "at once", "at once", "at once"]}}, "log10_chance_that_a_colliding_molecule_reacts_before_it_leaves": {"r²SCAN+rVV10": [-9.7, -8.7, -7.9, -7.3], "rev-vdW-DF2": [-11.6, -10.2, -9.2, -8.5], "optB88-vdW": [-8.9, -8.0, -7.4, -6.9], "HSE06-D3(BJ)": [-9.1, -8.1, -7.5, -7.0], "ωB97M-V": [-9.1, -8.2, -7.5, -7.0], "spread": [2.7, 2.2, 1.8, 1.6]}, "log10_rate_per_site_per_second_if_it_were_the_only_reaction": {"r²SCAN+rVV10": [-5.5, -4.6, -3.8, -3.3], "rev-vdW-DF2": [-7.4, -6.1, -5.1, -4.4], "optB88-vdW": [-4.7, -3.9, -3.3, -2.8], "HSE06-D3(BJ)": [-4.9, -4.0, -3.4, -2.9], "ωB97M-V": [-4.9, -4.1, -3.4, -3.0], "spread": [2.7, 2.2, 1.8, 1.6]}}, {"equation": "HfCl₄ → HfCl₃* + Cl*, opening one of the face's Si–O bonds", "note": "By r²SCAN+rVV10 at 250 °C its product mostly falls back, so its rate rests on the assumed further step, and would be higher if that is quicker.", "vibrations": "calculated and estimated", "over_its_transition_state_from_the_bound_molecule": {"log10_prefactor_per_second_at_250_C": 12.2, "log10_rate_constant_per_second": {"r²SCAN+rVV10": [-1.9, 0.8, 2.6, 4.0], "rev-vdW-DF2": [-1.3, 1.3, 3.0, 4.3], "optB88-vdW": [-2.4, 0.4, 2.3, 3.7], "HSE06-D3(BJ)": [-2.8, 0.0, 2.0, 3.4], "ωB97M-V": [-1.9, 0.8, 2.7, 4.0], "spread": [1.5, 1.3, 1.0, 0.9]}}, "log10_rate_per_site_per_second_if_it_were_the_only_reaction": {"r²SCAN+rVV10": [-8.2, -8.8, -9.5, -10.0], "rev-vdW-DF2": [-9.6, -9.6, -10.2, -10.6], "optB88-vdW": [-7.5, -7.3, -8.2, -8.9], "HSE06-D3(BJ)": [-7.5, -6.9, -7.8, -8.6], "ωB97M-V": [-7.6, -8.1, -8.9, -9.5], "spread": [2.1, 2.7, 2.4, 2.0]}}]}, "notes_on_the_results": {"doubts": ["This is one patch of 1.5 nm² of one glass, whose sites differ from each other and from other patches'. It has strained small rings, and hollows about 5 Å deep. Its highest filled level lies at its back."]}, "run_times": ["placing of the adsorbate's starts, by geometry alone: 3 s on 4 vCPUs (AMD EPYC).", "relaxations with a learned potential, and not DFT, 2 runs (100 atoms): 1 to 22 s each on one shared H100.", "anneals by molecular dynamics, and relaxations with a learned potential, and not DFT, 3 runs (95 to 100 atoms): 29 to 79 s each on one shared H100.", "search for poses with the learned potential PET-MAD-S 1.6.0 and D3 (100 atoms): 840 s on 16 vCPUs (AMD EPYC).", "r²SCAN+rVV10 relaxation, with the learned potential PET-MAD choosing the steps, 11 runs (95 to 100 atoms): 32 to 324 s each on 16 vCPUs (AMD EPYC, Intel Xeon).", "r²SCAN+rVV10 single point, with a search for lower electronic states, 12 runs (95 to 100 atoms): 40 to 185 s each on 16 vCPUs (AMD EPYC, Intel Xeon).", "r²SCAN+rVV10 relaxation of a molecule in the DFT code, with the learned potential PET-MAD choosing the steps, 2 runs (5 atoms): 25 to 39 s each on 8 vCPUs (AMD EPYC).", "r²SCAN+rVV10 single point of a molecule in the DFT code, with a search for lower electronic states, 2 runs (5 atoms): 33 to 42 s each on 8 vCPUs (AMD EPYC).", "search for the step's paths with the learned potential PET-MAD and D3(BJ), 2 runs (100 atoms): 2,729 to 2,848 s each on 16 vCPUs (AMD EPYC).", "first guesses at the step's saddles with the learned potential PET-MAD and D3(BJ), 2 runs (100 atoms): 368 to 494 s each on 16 vCPUs (AMD EPYC).", "searches for saddles and their ends with a learned potential, and not DFT, 6 runs (100 atoms): 32 to 262 s each on one shared H100.", "turning groups about their bonds, with no energies, 2 runs: 3 s each on 4 vCPUs (Intel Xeon).", "checks of the proposed structures with the learned potential PET-MAD and D3(BJ), 2 runs (100 atoms): 125 to 415 s each on 8 vCPUs (AMD EPYC).", "r²SCAN+rVV10 search for saddles and their ends in the DFT code, with the learned potential PET-MAD choosing the steps, 2 runs (100 atoms): 973 to 990 s each on 32 vCPUs (AMD EPYC, Intel Xeon).", "rev-vdW-DF2 single point of a molecule in the DFT code, with a search for lower electronic states, 2 runs (5 atoms): 38 to 55 s each on 8 vCPUs (AMD EPYC, Intel Xeon).", "optB88-vdW single point of a molecule in the DFT code, with a search for lower electronic states, 2 runs (5 atoms): 40 to 61 s each on 8 vCPUs (AMD EPYC, Intel Xeon).", "HSE06-D3(BJ) single point of a molecule in the DFT code, with a search for lower electronic states, 2 runs (5 atoms): 52 to 54 s each on 8 vCPUs (AMD EPYC, Intel Xeon).", "ωB97M-V single point of a molecule in the DFT code, with a search for lower electronic states, 2 runs (5 atoms): 67 to 119 s each on 8 vCPUs (AMD EPYC, Intel Xeon).", "rev-vdW-DF2 single point, with a search for lower electronic states, 2 runs (95 to 100 atoms): 41 to 63 s each on 16 vCPUs (AMD EPYC, Intel Xeon).", "optB88-vdW single point, with a search for lower electronic states, 2 runs (95 to 100 atoms): 39 to 54 s each on 16 vCPUs (AMD EPYC, Intel Xeon).", "HSE06-D3(BJ) single point, with a search for lower electronic states (95 atoms): 12 s on one H200.", "ωB97M-V single point, with a search for lower electronic states (95 atoms): 25 s on one H200.", "rev-vdW-DF2 single points on 4 structures in the DFT code, with a search for lower electronic states (100 atoms): 156 s on 16 vCPUs (AMD EPYC).", "optB88-vdW single points on 4 structures in the DFT code, with a search for lower electronic states (100 atoms): 214 s on 16 vCPUs (AMD EPYC).", "HSE06-D3(BJ) single points on 4 structures in the DFT code, with a search for lower electronic states (100 atoms): 1,335 s on 16 vCPUs (Intel Xeon).", "ωB97M-V single points on 4 structures in the DFT code, with a search for lower electronic states (100 atoms): 7,416 s on 16 vCPUs (Intel Xeon).", "rev-vdW-DF2 single points on 3 structures in the DFT code, with a search for lower electronic states (100 atoms): 272 s on 16 vCPUs (AMD EPYC).", "optB88-vdW single points on 3 structures in the DFT code, with a search for lower electronic states (100 atoms): 303 s on 16 vCPUs (Intel Xeon).", "HSE06-D3(BJ) single points on 3 structures in the DFT code, with a search for lower electronic states (100 atoms): 693 s on 16 vCPUs (AMD EPYC).", "ωB97M-V single points on 3 structures in the DFT code, with a search for lower electronic states (100 atoms): 1,464 s on 16 vCPUs (AMD EPYC).", "r²SCAN+rVV10 force constants by finite differences in the DFT code, 8 runs (95 to 100 atoms): 110 to 1,137 s each on 16 vCPUs (AMD EPYC, Intel Xeon).", "r²SCAN+rVV10 force constants by finite differences in the DFT code, 2 runs (5 atoms): 237 to 414 s each on 8 vCPUs (Intel Xeon).", "HSE06-D3(BJ) single point, with a search for lower electronic states (100 atoms): 573 s on 16 vCPUs (Intel Xeon).", "ωB97M-V single point, with a search for lower electronic states (100 atoms): 390 s on 16 vCPUs (AMD EPYC)."]}